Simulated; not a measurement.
{"formula": "Ba2CaSbO6", "space_group": "R-3", "property": "Bader charges", "method": {"name": "r²SCAN, with Bader's analysis of the density", "program": "our DFT code", "known_error": "In our tests on over 100 crystals, our DFT code's and VASP's mean charges of an element differed by 0.01 e in the median, and by about 0.3 e at most, in perchlorates, where our DFT code's match a calculation with all the electrons."}, "notes": ["A Bader charge is not an oxidation state: in a salt it's usually smaller, and in an alloy it also counts how the atoms share the space.", "Our own script averages the atoms' charges, and gives any maximum of the density on a bond between two like atoms of a non-metal or metalloid to those atoms.", "Electrons between the atoms, as in an electride, count as an atom's unless the density has a maximum there.", "The values leave out spin–orbit coupling.", "The remaining notes are on the crystal's structure and ground state.", "r²SCAN can give a metal moments that are too large, or that the real one lacks, and can choose the wrong order."], "caution": "The crystal's structure or ground state is in some doubt; see the notes after the results.", "structure": {"cell": {"a": 6.007, "c": 14.691}, "sites": [["Ba", "6c", 0, 0, 0.25], ["Ca", "3a", 0, 0, 0], ["Sb", "3b", 0, 0, 0.5], ["O", "18f", 0.0231, 0.4976, 0.2443]], "relaxed_in": "r²SCAN", "starting_structure": "a calculated one from the Open Quantum Materials Database"}, "values": {"mean_charges_e": {"Ba": 1.6, "Ca": 1.57, "Sb": 3.06, "O": -1.3}, "mean_basin_volumes_Å3": {"Ba": 23.5, "Ca": 10.8, "Sb": 8.6, "O": 14.4}}, "ground_state": {"method": "r²SCAN", "program": "our DFT code", "energy_above_hull_meV_per_atom": 31, "magnetic_order": "ferromagnetic"}, "notes_on_the_results": {"notes": ["The remaining notes are on the crystal's structure and ground state.", "The crystal's carriers and moments are those of holes in its anions' p bands. A functional without exact exchange spreads such holes too far, and so can a hybrid on the same symmetric structure. A real crystal would probably trap them, on single anions or in bonds between two, and not be a magnetic metal."]}, "run_times": {"this_property": ["Our DFT code, r²SCAN single point with Bader charges (10 atoms, 8×8×8 k-mesh, spin-polarised): 35 s on 16 vCPUs (Intel Xeon)."]}}